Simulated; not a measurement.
{"formula": "Hf3Rh2Ga3", "space_group": "P-62m", "property": "Bader charges", "method": {"name": "r²SCAN, with Bader's analysis of the density", "program": "our DFT code", "known_error": "In our tests on over 100 crystals, our DFT code's and VASP's mean charges of an element differed by 0.01 e in the median, and by about 0.3 e at most, in perchlorates, where our DFT code's match a calculation with all the electrons."}, "notes": ["A Bader charge is not an oxidation state: in a salt it's usually smaller, and in an alloy it also counts how the atoms share the space.", "Our own script averages the atoms' charges, and gives any maximum of the density on a bond between two like atoms of a non-metal or metalloid to those atoms.", "Electrons between the atoms, as in an electride, count as an atom's unless the density has a maximum there.", "The values leave out spin–orbit coupling."], "values": {"mean_charges_e": {"Hf": 1.61, "Rh": -1.66, "Ga": -0.51}, "mean_basin_volumes_Å3": {"Hf": 13.8, "Rh": 20.5, "Ga": 19.5}}, "structure": {"cell": {"a": 7.05, "c": 3.277}, "sites": [["Hf", "3f", 0.4113, 0, 0], ["Rh", "2d", "1/3", "2/3", 0.5], ["Ga", "3g", 0.7689, 0, 0.5]], "relaxed_in": "r²SCAN", "starting_structure": "a calculated one from the Alexandria database"}, "ground_state": {"method": "r²SCAN", "program": "our DFT code", "energy_above_hull_meV_per_atom": 97, "magnetic_order": "none"}, "run_times": {"this_property": ["Our DFT code, r²SCAN single point with Bader charges (8 atoms, 735 k-points): 66 s on 4 vCPUs (Intel Xeon)."]}}